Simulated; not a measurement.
{"formula": "GaGeSb", "space_group": "R-3m", "property": "Bader charges", "method": {"name": "r²SCAN+rVV10, with Bader's analysis of the density", "program": "our DFT code", "known_error": "In our tests on over 100 crystals, our DFT code's and VASP's mean charges of an element differed by 0.01 e in the median, and by about 0.3 e at most, in perchlorates, where our DFT code's match a calculation with all the electrons."}, "notes": ["A Bader charge is not an oxidation state: in a salt it's usually smaller, and in an alloy it also counts how the atoms share the space.", "Our own script averages the atoms' charges, and gives any maximum of the density on a bond between two like atoms of a non-metal or metalloid to those atoms.", "Electrons between the atoms, as in an electride, count as an atom's unless the density has a maximum there.", "The values leave out spin–orbit coupling."], "values": {"mean_charges_e": {"Ga": 0.26, "Ge": 0.02, "Sb": -0.28}, "mean_basin_volumes_Å3": {"Ga": 20.6, "Ge": 24.9, "Sb": 34.2}}, "structure": {"cell": {"a": 4.202, "c": 31.286}, "sites": [["Ga", "6c", 0, 0, 0.039], ["Ge", "6c", 0, 0, 0.1785], ["Sb", "6c", 0, 0, 0.2632]], "relaxed_in": "r²SCAN+rVV10", "starting_structure": "a calculated one from the Alexandria database"}, "ground_state": {"method": "r²SCAN+rVV10", "program": "our DFT code", "energy_above_hull_meV_per_atom": 94, "magnetic_order": "none"}, "run_times": {"this_property": ["Our DFT code, r²SCAN+rVV10 single point with Bader charges (6 atoms, 722 k-points): 26 s on 4 vCPUs (AMD EPYC)."]}}